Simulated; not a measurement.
{"molecule": "In(vinyl)", "what": "The cross section and rate for the ionisation of vinylindium by electrons, with its polarisability, in the gas", "formula": "C2H3In", "ligands": {"vinyl": "vinyl"}, "about": "Each species is calculated as one molecule in vacuum, in its lowest form found. Molecules are chosen to fill series, and some have never been made.", "series": ["The ions of M(vinyl), in the gas", "The ions of InX, in the gas", "The ions of InMeₙ(vinyl), in the gas", "The ions of In(vinyl)ₙ, in the gas"], "method": {"structure": "The lowest form found of the neutral, a singlet, from starts that the learned potential OrbMol-v2 proposed. It was relaxed in ωB97X-D3(BJ), in PySCF.", "cross_section": "The binary-encounter-Bethe (BEB) model of Kim and Rudd (Phys. Rev. A 50, 3954), a formula with no fitted constant, on the binding and kinetic energies of Hartree–Fock orbitals from PySCF 2.15.1. Those are in def2-TZVP. The level with the largest share (96%) of the orbital that ωB97X-D3(BJ)'s ion lacks is moved to ωB97M-V's vertical ionisation energy, as is any that lies above that, and the others keep Hartree–Fock's energies, which are often too deep. The rates depend strongly on those levels, so they're rougher than the peak. It's the total over all the ions that a collision gives, but leaves out excitation followed by autoionisation. Orbitals of like energies are listed together. Atoms beyond Ne have that basis uncontracted, and SBKJC core potentials, after Huo and Kim (Chem. Phys. Lett. 319, 576). Ionisation from those cores is left out.", "on_G₀W₀'s_levels": "The same sum, on ωB97X-D3(BJ)'s orbitals in that basis, with their binding energies from PySCF's G₀W₀ (density-fitted, by analytic continuation), and with no level moved. Each estimates a band of the photoelectron spectrum, without spin–orbit coupling, though beyond about 20 eV a real band often breaks up into satellites. Levels that DFT puts deeper than 40 eV only keep DFT's energies, and are marked so. A level's make-up is Löwdin's, in the free atoms' orbitals.", "dipole_and_polarisability": "ωB97M-V without its VV10 term, in PySCF, with all electrons in x2c-TZVPPall and diffuse functions. The polarisability is the electronic part alone, from the dipole in small static fields."}, "checks_against_measurements": ["On 13 measured peak cross sections of main-group molecules (etchants, CO2 and halides of Si, Ga, Ge and Sn), BEB on Hartree–Fock's levels is off by a mean of 1.54 Å² (20.6%), and it misses the limits that were set beforehand (20% in values, 50% in their differences, and 85% of those with the right sign). Its mean signed error is -9.8%, and its largest is 3.71 Å². Its differences between related molecules are 38% off, and 10 of the 11 that are clearly not zero have the right sign. On those 13, BEB on G₀W₀'s levels is off by 22.7%, and misses the limits too. On 7 more (alcohols, oxides of nitrogen and C2H2), which are too few to judge, the two are off by 12.5% and 20.6%, or 16.1% and 19.5% with a rough value for SiMe4.", "The rates, and the cross sections away from the peak, aren't checked.", "On 240 measured photoelectron bands up to 20 eV, of 50 small closed-shell molecules with no metal (matched in order), G₀W₀ is off by a mean of 0.24 eV (1.6%) and at most 1.0 eV, which passes the limit of 3% that was set beforehand. On 58 measured first bands of closed shells, many with heavy atoms, G₀W₀ is off by a mean of 0.15 eV (1.3%) and at most 0.5 eV, which passes the limit of 3% that was set beforehand. Radicals' aren't checked.", "On 16 measured polarisabilities (of hydrides, halides, three metallocenes and OsO4), ωB97M-V is off by a mean of 0.31 Å³ (3.6%), which passes the limit of 6% that was set beforehand, as do its trends. It had no case like this one, so this counts as unchecked."], "vertical_ionisation_energy_eV": {"ωB97M-V": 7.73, "PBE0-D3(BJ)": 7.6, "r²SCAN-D4": 7.57, "B2GP-PLYP-D3(BJ)": 7.7, "CCSD(T)": 7.77}, "Hartree–Fock_orbitals_[binding_eV,kinetic_eV,electrons]": [[7.6, 22.5, 2, "moved to the ionisation energy"], [9.9, 24.9, 2], [12.0, 25.1, 2], [14.8, 32.5, 2], [16.7, 26.3, 2], [20.4, 33.9, 2], [26.9, 90.0, 2], [27.4, 122.7, 8], [27.9, 71.4, 2], [96.8, 89.6, 6], [144.2, 59.8, 2], [305.1, 435.9, 4]], "BEB_cross_section_Å²": {"8 eV": 0.0792, "10 eV": 0.714, "12 eV": 1.58, "15 eV": 2.95, "20 eV": 4.93, "30 eV": 7.42, "50 eV": 9.4, "70 eV": 9.68, "100 eV": 9.26, "200 eV": 7.34, "500 eV": 4.39, "1000 eV": 2.7}, "its_peak": {"eV": 67, "Å²": 9.69}, "BEB_rate_coefficient_for_Maxwellian_electrons_m³_per_s": {"kT = 2 eV": {"value": 8.4e-16, "with_the_methods'_highest_and_lowest_ionisation_energies": [8.2e-16, 9.2e-16]}, "kT = 3 eV": {"value": 4.6e-15, "with_the_methods'_highest_and_lowest_ionisation_energies": [4.5e-15, 4.8e-15]}, "kT = 5 eV": {"value": 2.1e-14, "with_the_methods'_highest_and_lowest_ionisation_energies": [2.1e-14, 2.2e-14]}, "kT = 10 eV": {"value": 8.4e-14, "with_the_methods'_highest_and_lowest_ionisation_energies": [8.3e-14, 8.6e-14]}}, "on_G₀W₀'s_levels": {"G₀W₀_levels_[binding_eV,kinetic_eV,electrons,make-up]": [[7.8, 26.4, 2, "31% In 5s, 30% C 2p"], [9.9, 27.0, 2, "96% C 2p"], [11.7, 24.5, 2, "47% In 5s, 33% C 2p"], [13.5, 33.1, 2, "63% C 2p, 24% H 1s"], [15.3, 26.4, 2, "66% C 2p, 24% H 1s"], [18.3, 35.0, 2, "32% H 1s, 32% C 2p"], [23.5, 100.4, 2, "72% In 4d"], [24.0, 59.9, 2, "49% C 2s, 26% In 4d"], [24.2, 121.3, 8, "100% In 4d"], [84.6, 89.9, 6, "100% In 4p", "DFT's"], [127.7, 60.5, 2, "100% In 4s", "DFT's"], [279.0, 435.5, 4, "99% C 1s", "DFT's"]], "BEB_cross_section_Å²": {"8 eV": 0.0559, "10 eV": 0.628, "12 eV": 1.47, "15 eV": 2.88, "20 eV": 5.02, "30 eV": 7.84, "50 eV": 10.0, "70 eV": 10.3, "100 eV": 9.94, "200 eV": 7.91, "500 eV": 4.74, "1000 eV": 2.91}, "its_peak": {"eV": 68, "Å²": 10.3}, "BEB_rate_coefficient_for_Maxwellian_electrons_m³_per_s": {"kT = 2 eV": 7.7e-16, "kT = 3 eV": 4.4e-15, "kT = 5 eV": 2.1e-14, "kT = 10 eV": 8.6e-14}, "agreement": "Its first level, at 7.79 eV, is 1% above ωB97M-V's vertical ionisation energy without its spin–orbit shift. Its peak is 7% above that on Hartree–Fock's levels, and its rate at kT = 3 eV is 4% below theirs."}, "in_ωB97M-V": {"dipole_moment_D": 0.43, "mean_polarisability_Å³": 11.1}, "atoms_in_ωB97X-D3(BJ)_Å": "In 0.000 0.000 0.000; C 1.904 -1.963 1.193; C 0.669 -1.994 0.683; H 2.484 -1.036 1.249; H 2.424 -2.836 1.588; H 0.170 -2.964 0.670", "run_times": ["ωB97X-D3(BJ) relaxations of a neutral species, with its vibrations, and its single points in four functionals and with spin–orbit coupling, and its ions at that structure, its Hartree–Fock orbitals and its dipole in small fields, in PySCF (6 atoms): 241 s on 4 vCPUs (AMD EPYC).", "ωB97X-D3(BJ) single points of a neutral and its cation, with the neutral's Hartree–Fock orbitals and G0W0 levels, in PySCF (6 atoms): 24 s on 4 vCPUs (AMD EPYC)."]}